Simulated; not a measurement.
{"formula": "As2TeSe2", "space_group": "C2/m", "property": "point defect", "of": {"defect": "Se vacancy", "site": ["Se", "4i", 0.1373, 0, 0.9653]}, "method": {"name": "DD-RSH-CAM supercell at one k-point, with the atoms held where r²SCAN+rVV10 left them after a search in PBEsol, and corrected for its size, with r²SCAN+rVV10's changes of energy in a larger supercell of 100 atoms at four k-points", "program": "VASP 6.6.1, with our DFT code for the band gap and the permittivities, our DFT code for the step to the valence-band top, and pydefect 0.10.1 for the correction", "known_error": "Seven anion vacancies' levels were 0.2 eV from measured ones on average; those tests had no larger supercell. Any check of this hybrid's levels against measurement, here or in the notes, used r²SCAN's step from the supercell's highest filled level to the valence-band top. None was repeated with the hybrid's own step, which is used here. That step is calculated in our DFT code, and is taken to be the same in VASP. The hybrid's difference from r²SCAN was taken in the first supercell, in which the perfect crystal differs by 0.18 Å (root mean square) from the crystal's own cell. It is assumed to hold for the unmoved crystal too, which wasn't tested, so the levels' places in the gap are less sure."}, "notes": ["The remaining notes are on the crystal's structure and ground state.", "Without spin–orbit coupling, a narrow gap in r²SCAN+rVV10 of a compound of Sb, Te, Hg or Tl can be too wide as well as too narrow."], "caution": "Some of these results are doubtful; see the notes after them.", "structure": {"cell": {"a": 14.327, "b": 3.842, "c": 9.507, "beta": 94.86}, "sites": [["As", "4i", 0.1178, 0, 0.4333], ["As", "4i", 0.2952, 0, 0.8632], ["Te", "4i", 0.4738, 0, 0.7213], ["Se", "4i", 0.1373, 0, 0.9653], ["Se", "4i", 0.2662, 0, 0.3298]], "relaxed_in": "r²SCAN+rVV10", "starting_structure": "a calculated one, made by putting other elements into a structure from the Materials Project or the Crystallography Open Database and relaxing it with the learned potential PET-OMat"}, "values": {"host_band_gap_eV": 0.91, "stable_charges": [2, 0], "further_charges_may_be_stable": true, "transition_levels": [{"charges": "+2/0", "above_valence_band_eV": 0.53, "below_conduction_band_eV": 0.38}]}, "ground_state": {"method": "r²SCAN+rVV10", "program": "our DFT code", "energy_above_hull_meV_per_atom": 2, "magnetic_order": "none"}, "notes_on_the_results": {"notes": ["Charges from +2 to 0 were calculated, in a supercell of 50 atoms whose images lie 9.5 Å apart. There, at one mean-value k-point, away from Γ, VASP relaxed eight defect structures with PBEsol, and then, with r²SCAN+rVV10, the best at each charge that the defect held. A relaxation stops, often at its first step in the second functional, once it is predicted to gain under 4 meV more in the first or 8 meV in the second, and that gain is counted. One that runs out of steps may have up to 50 meV left. The size correction (after Kumagai and Oba) uses a static permittivity of 16 to 173 by axis. Of two sites it is on the one that is lowest at a charge of +2, by 0.30 eV in PBEsol. Its other charges were started only there, and on another site its levels may differ.", "VASP then ran DD-RSH-CAM on three of the defect's structures and on the perfect cell, with the atoms held. Those are the states that were stable in r²SCAN or might become so, and the hybrid hasn't tested any other charge. The valence-band top is the perfect cell's highest level, moved by DD-RSH-CAM's own step from its k-point to the true top, and the gap of 0.9 eV is DD-RSH-CAM's by our DFT code. These values leave out spin–orbit coupling, which narrows the ground state's gap by 0.06 eV. The step from the perfect cell's highest filled level to the valence-band top is 0.20 eV, by two DD-RSH-CAM runs in our DFT code on r²SCAN+rVV10's structures: the perfect supercell at its one k-point, and the crystal's own cell on a k-mesh. Having only one k-point shifts that level, usually downwards through the exact exchange, and counting the step from it cancels that error. DD-RSH-CAM's share of exact exchange falls from 100% at short range to 6% at long range, which is the inverse of the crystal's electronic permittivity, and is half way between at 0.4 Å.", "With r²SCAN+rVV10, VASP also relaxed the states that the first supercell counted, and that come within 1 eV of being stable, in a larger supercell, of 100 atoms whose images lie 14.3 Å apart, and corrected them likewise. That changed their energies by +0.24 eV at +2, +0.17 eV at +1 and +0.14 eV at 0. Those relaxations had one k-point, and the energies are from a last single point on a shifted 2×2×2 mesh, which is four k-points. In the first supercell the perfect crystal's atoms relaxed by 0.18 Å (root mean square) from the structure that gives its band edges, and in the larger by only 0.01 Å. So the first move is taken to be an artefact of that cell's one k-point, and those changes include undoing it. The search for the defect's site and structures, and for the charges that it holds, was made in the first cell, so a lower site or state may have been missed, and the bond lengths that are given here are rough. DD-RSH-CAM wasn't run in that cell, and its energies at those charges are given the same changes.", "As the Fermi level rises through the gap, the defect's charge goes from +2 to 0. (+2/0) lies 0.53 eV above the valence-band top and 0.38 eV below the conduction-band bottom. It takes more than one electron at once (negative U), and there the charge +1 lies 0.15 eV higher. No negative state was found to be stable in the gap.", "At a charge of +2, its 3 nearest As (at first 2.54 to 2.65 Å away) move by up to 0.2 Å outwards. At a charge of 0, its 3 nearest As (at first 2.54 to 2.65 Å away) move by up to 0.2 Å outwards and 0.4 Å inwards.", "No run was made at a negative charge, since the search stops where PBEsol shows no level of the defect's own for more electrons, so such a state isn't ruled out."]}, "run_times": {"this_property": ["Our DFT code, r²SCAN DFPT permittivity and Born charges with their ground state (10 atoms, 108 k-points, further k-points of its own for the field's response): 67 s on 16 vCPUs (AMD EPYC).", "Our DFT code, RPA@r²SCAN dielectric matrix at one q-point with its ground state (10 atoms, 3 k-points, 1,088 empty bands, 150 eV screening cutoff): 24 s on 16 vCPUs (AMD EPYC).", "Our DFT code, DD-RSH-CAM single point (10 atoms, 60 k-points): 3.0 min on 16 vCPUs (AMD EPYC).", "Our DFT code, DD-RSH-CAM's screened stand-in single point with band energies (10 atoms, 60 k-points, bands at 8 k-points): 3.7 min on 16 vCPUs (AMD EPYC).", "Our DFT code, r²SCAN single point, 2 runs (10 atoms): 8 s (40 k-points) and 13 s (144 k-points) on 4 vCPUs (AMD EPYC).", "Our DFT code, r²SCAN single point with band energies (10 atoms, 108 k-points, bands at 158 k-points): 12 s on 16 vCPUs (AMD EPYC).", "Our DFT code, r²SCAN single point with band energies, 4 runs (10 atoms): from 11 s (108 k-points, bands at 11 k-points) to 17 s (80 k-points, bands at 4 k-points) on 4 vCPUs (AMD EPYC), summing to 56 s.", "Our DFT code, HSE06 single point with band energies (10 atoms, 60 k-points, bands at 8 k-points): 3.5 min on 16 vCPUs (AMD EPYC).", "Our DFT code, r²SCAN DFPT Γ-point phonons, permittivity and Born charges with their ground state (10 atoms, 108 k-points, further k-points of its own for the field's response): 2.0 min on 16 vCPUs (AMD EPYC).", "Our DFT code, r²SCAN DFPT Γ-point phonons with their ground state (10 atoms, 432 k-points): 2.4 min on 16 vCPUs (AMD EPYC).", "pydefect, finite-size charge corrections, 11 runs: 2 to 4 s each on 4 vCPUs, summing to 31 s.", "Our DFT code, DD-RSH-CAM single point of the perfect supercell for the step to the valence-band top (50 atoms, 1 k-point): 21 s on 16 vCPUs (Intel Xeon).", "Our DFT code, DD-RSH-CAM single point with band edges for the step to the valence-band top (10 atoms, 84 k-points): 20 s on 16 vCPUs (Intel Xeon).", "Its runs, timed or not, include those on the perfect crystal, and the semilocal search for the defect's structures."]}}